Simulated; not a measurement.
{"formula": "Sc2AsP", "space_group": "R-3m", "property": "band gap", "method": {"name": "HSE06, without phonons or spin–orbit coupling", "program": "dft", "known_error": "In our tests HSE06 closed several narrow gaps, of up to 0.3 eV, and an optical one of 0.75 eV. A zero can also be false where the real crystal has a lower symmetry."}, "values": {"band_gap_eV": 0.0}, "structure": {"cell": {"a": 3.813, "c": 18.713}, "sites": [["Sc", "6c", 0, 0, 0.2475], ["As", "3a", 0, 0, 0], ["P", "3b", 0, 0, 0.5]], "relaxed_in": "r²SCAN", "starting_structure": "a calculated one from the Alexandria database"}, "ground_state": {"method": "r²SCAN", "program": "dft", "energy_above_hull_meV_per_atom": 3, "band_gap_eV": 0.0, "magnetic_order": "none"}, "run_times": {"this_property": ["HSE06 single point with band energies (4 atoms, 196 k-points, bands at 1 k-point): 17 s on 16 vCPUs (Intel Xeon)."]}}